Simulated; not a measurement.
{"material": "amorphous SiO₂/largely crystalline HfO₂ with an oxide layer of 75% Tc and 25% Nb", "family": "dipole layers between amorphous silica and largely crystalline hafnia", "design": {"dopant": "Nb", "codopant": "Tc", "share": 75}, "added_cations_1e14_per_cm2": {"Nb": 1.81, "Tc": 5.44}, "method": "Learned potentials made this structure. NEP89 quenched the two films, and PET-MAD relaxed them, and then, with every mass set to 25 u, melted the middle of the stack at 5000 K, held it at 3200 K for 4.5 ps, cooled it to 1400 K in 9 ps and then to 100 K, and relaxed it. r²SCAN at 500 eV (PAW, Γ point, dipole correction) then relaxed it for up to 12 steps, towards 0.12 eV/Å. Atoms tagged 0 stayed where the potentials put them, and those tagged 2 moved as one body. The undoped stacks' and crystalline oxides' values were calculated beforehand in the DFT code, with the same PAW files. A threshold shift is the vacuum step of a blank, which is the same stack with a layer of HfO₂, less this stack's. In trials with Tc alone, no chain of bonds joined the silica to the hafnia in 8 of 11 cells. The shift of such a cell is that of two separate faces with the oxide between them, and not of a bonded gate stack.", "check_against_measurements": "This method missed its check: for six elements, differences between mean shifts were 0.32 V off, where 0.25 was allowed and predicting no change gives 0.44. That supports a large change's direction, and not its size. The other quantities are unchecked. No measured shift was compared for Nb. No measured shift was compared for Tc.", "limits": "There is no silicon channel, gate metal or fixed charge, and the layer was put at the interface by hand. The potentials have no explicit long-range electrostatics. PET-MAD's energies favour large dipoles more than r²SCAN's do, so it probably exaggerates differences between layers. The slab's free faces can set its gap. The melt's height is fixed by an assumed volume for each oxide, which the added thickness mostly repeats.", "note": "This is one small glass. Its step scatters from glass to glass by 0.6 to 1.2 V, depending on the layer, so only the mean of many is a prediction. A state's shares are as the DFT code divides it among the atoms, and another division would give other shares.", "zero_of_the_shifts": "The blank only adds HfO₂ to HfO₂, which should shift nothing, yet its vacuum step lies 0.26 ± 0.05 V from that of the stack with no layer, for an unknown cause. So the zero of these shifts is unsure by about that much, and those from the blank were mostly more negative than the measured ones.", "r2SCAN": {"vacuum_step_hafnia_less_silica_eV": -1.488, "slab_gap_eV": 1.628, "highest_filled_state_shares": {"O": 0.96, "Si": 0.0, "Hf": 0.04, "Tc": 0.0, "Nb": 0.0}, "lowest_empty_state_shares": {"O": 0.46, "Si": 0.01, "Hf": 0.02, "Tc": 0.51, "Nb": 0.01}, "threshold_shift_V": -0.897, "largest_force_left_eV_per_angstrom": 0.665, "dopants": {"Nb": {"effective_coordination_number": 5.44, "oxygen_bond_angstrom": 1.966, "share_of_its_oxygens_on_Si": 0.08, "share_of_its_oxygens_on_Hf": 0.75}, "Tc": {"effective_coordination_number": 4.0, "oxygen_bond_angstrom": 1.74, "share_of_its_oxygens_on_Si": 0.15, "share_of_its_oxygens_on_Hf": 0.37}}, "Si_O_Si_bridges": 45, "oxygens_on_one_Si": 6, "O_O_bonds": 0}, "structure_from_the_learned_potentials": {"cell_angstrom": [10.5, 10.5, 32.0], "elements": "O Si Si Si O O O Si O O O Si Si O Si O Si Si Si O Si O O Si O O O Si Si O O O O O Si O O Si O O Si O O O O Si O O Si O O O O Si O Si O O O Si Si O O Si O O O O O O O O Hf O O Hf O O O O Hf O O Hf Hf O Hf O O O Hf O Hf O O O O O Hf O Hf O O O Hf O O Hf O O Hf Hf O O Hf O O O O Hf Hf O O O O Hf O Hf O O Hf O O O Hf O O O Hf O Hf O O Hf O O O O O Tc O O Tc Tc O O O O O Tc O Tc O O O O O Tc O O O O O O O Nb O Nb", "tags": "1110001111100100011011100101100111000101100000110010101100000111001000012121221112122112221111122121211122121111212222112211112222121122222211211111111111111111111111111111111111", "positions_angstrom": [[3.768, 3.552, 12.786], [3.668, 4.549, 11.479], [6.4, 7.383, 9.394], [1.159, 3.825, 6.212], [6.919, 7.622, 6.228], [6.469, 1.469, 6.449], [9.93, 4.183, 10.169], [8.898, 3.642, 11.353], [0.447, 1.05, 13.379], [9.823, 3.235, 12.613], [4.211, 10.055, 11.577], [8.874, 3.632, 6.537], [10.361, 4.846, 8.713], [3.528, 3.701, 15.712], [3.841, 4.795, 6.016], [1.033, 4.197, 7.799], [7.846, 0.888, 7.127], [7.821, 0.938, 10.251], [4.897, 9.897, 10.13], [4.77, 3.497, 5.617], [6.58, 5.701, 11.81], [9.417, 0.479, 10.452], [4.428, 8.218, 13.717], [8.081, 8.376, 7.112], [1.217, 0.791, 8.449], [10.027, 2.685, 15.275], [1.856, 8.238, 7.63], [3.536, 9.073, 12.652], [0.339, 0.028, 9.691], [8.982, 2.022, 6.831], [10.392, 9.069, 9.081], [5.098, 5.288, 11.33], [5.35, 8.361, 10.084], [6.223, 6.405, 13.232], [2.26, 1.358, 7.346], [3.602, 4.779, 7.615], [3.718, 9.927, 8.839], [0.247, 2.62, 13.787], [2.317, 4.683, 5.424], [7.904, 2.443, 10.837], [3.102, 4.086, 14.201], [7.567, 8.204, 8.671], [1.594, 2.268, 6.197], [10.159, 4.002, 5.586], [4.715, 6.122, 5.694], [6.066, 3.047, 6.5], [2.318, 5.481, 11.598], [6.282, 0.303, 10.496], [0.318, 7.854, 8.105], [0.245, 6.421, 8.879], [1.306, 0.052, 11.011], [8.157, 9.908, 6.57], [1.563, 3.566, 13.984], [4.162, 3.597, 8.557], [7.799, 4.665, 11.986], [4.877, 6.707, 14.103], [7.372, 3.883, 5.976], [3.384, 2.216, 8.158], [7.768, 0.681, 8.712], [3.17, 9.232, 7.463], [5.41, 7.195, 6.704], [3.688, 3.74, 10.081], [7.127, 6.581, 10.571], [1.095, 10.263, 12.622], [5.585, 6.609, 8.219], [2.811, 0.039, 6.57], [2.51, 10.056, 13.411], [9.612, 7.793, 6.984], [8.996, 4.578, 7.86], [4.389, 8.449, 6.772], [5.712, 3.369, 8.072], [7.818, 5.341, 15.184], [4.099, 10.478, 26.148], [0.171, 5.26, 16.127], [5.571, 10.479, 24.763], [2.828, 6.954, 22.438], [2.806, 8.736, 26.52], [8.092, 6.977, 24.569], [9.524, 1.939, 18.147], [9.814, 0.288, 21.643], [2.642, 0.02, 22.401], [8.095, 3.478, 24.57], [1.538, 8.668, 22.937], [4.099, 3.478, 26.151], [6.683, 5.231, 25.054], [9.786, 10.027, 19.402], [5.158, 1.479, 20.077], [5.566, 6.98, 24.761], [0.0, 1.728, 26.571], [10.5, 8.73, 26.573], [8.093, 10.402, 22.527], [6.686, 10.43, 21.066], [7.706, 3.599, 22.175], [8.724, 2.36, 20.725], [2.255, 5.75, 18.106], [2.846, 10.479, 24.562], [5.247, 8.727, 26.576], [5.428, 6.511, 15.651], [9.351, 3.478, 26.151], [6.442, 7.217, 20.862], [1.433, 5.233, 25.049], [1.791, 1.795, 22.961], [9.328, 4.915, 22.28], [1.368, 7.873, 16.162], [1.436, 1.73, 25.047], [0.315, 6.982, 24.758], [5.1, 0.304, 16.557], [6.686, 1.728, 25.056], [9.285, 8.56, 22.607], [1.737, 9.962, 20.807], [0.542, 5.039, 21.194], [8.074, 6.912, 22.31], [5.571, 3.48, 24.764], [7.231, 1.753, 22.956], [1.435, 8.731, 25.046], [0.32, 10.48, 24.757], [10.498, 5.23, 26.573], [5.244, 5.23, 26.577], [1.666, 5.292, 22.993], [5.403, 5.317, 20.62], [9.349, 6.979, 26.15], [8.097, 10.472, 24.57], [0.44, 8.753, 12.692], [1.806, 8.324, 18.821], [2.091, 3.796, 20.927], [0.177, 8.771, 21.135], [2.844, 3.481, 24.566], [9.354, 10.476, 26.15], [8.057, 5.231, 26.524], [8.06, 1.731, 26.525], [8.665, 5.795, 19.086], [2.804, 5.235, 26.52], [6.819, 8.677, 22.891], [3.956, 2.27, 18.759], [6.685, 8.729, 25.054], [2.84, 6.988, 24.564], [0.319, 3.481, 24.758], [2.808, 1.732, 26.519], [4.096, 6.981, 26.149], [5.248, 1.728, 26.576], [3.216, 3.304, 22.406], [8.527, 4.428, 17.462], [8.057, 8.728, 26.527], [3.327, 3.799, 17.725], [1.368, 3.276, 17.568], [5.95, 3.949, 16.673], [7.709, 1.01, 16.046], [9.707, 7.225, 17.821], [4.111, 7.777, 17.63], [6.703, 5.438, 16.422], [5.557, 3.308, 21.167], [7.426, 4.865, 20.378], [6.66, 0.353, 17.193], [1.19, 6.979, 12.265], [4.1, 5.313, 22.21], [9.368, 7.649, 15.114], [7.008, 6.402, 17.869], [4.1, 8.823, 22.446], [9.247, 7.093, 20.581], [10.428, 7.012, 16.242], [4.02, 1.419, 21.836], [9.818, 1.246, 19.812], [0.885, 1.731, 19.982], [0.988, 6.398, 13.82], [1.326, 6.903, 21.034], [6.67, 1.373, 18.691], [6.809, 5.29, 22.905], [3.035, 7.183, 18.748], [4.527, 5.027, 18.9], [3.904, 7.202, 20.397], [7.149, 9.284, 17.601], [3.605, 5.691, 14.052], [4.606, 9.934, 19.915], [10.259, 4.688, 19.387], [2.702, 7.977, 11.759], [5.49, 8.893, 21.168], [10.338, 6.608, 11.379], [10.11, 3.436, 17.006]]}, "structure_after_r2SCAN": {"cell_angstrom": [10.5, 10.5, 32.0], "elements": "O Si Si Si O O O Si O O O Si Si O Si O Si Si Si O Si O O Si O O O Si Si O O O O O Si O O Si O O Si O O O O Si O O Si O O O O Si O Si O O O Si Si O O Si O O O O O O O O Hf O O Hf O O O O Hf O O Hf Hf O Hf O O O Hf O Hf O O O O O Hf O Hf O O O Hf O O Hf O O Hf Hf O O Hf O O O O Hf Hf O O O O Hf O Hf O O Hf O O O Hf O O O Hf O Hf O O Hf O O O O O Tc O O Tc Tc O O O O O Tc O Tc O O O O O Tc O O O O O O O Nb O Nb", "tags": "1110001111100100011011100101100111000101100000110010101100000111001000012121221112122112221111122121211122121111212222112211112222121122222211211111111111111111111111111111111111", "positions_angstrom": [[3.823, 3.592, 12.658], [3.669, 4.621, 11.402], [6.402, 7.385, 9.383], [1.159, 3.825, 6.212], [6.919, 7.622, 6.228], [6.469, 1.469, 6.449], [9.938, 4.181, 10.165], [8.887, 3.628, 11.322], [0.481, 1.074, 13.376], [9.81, 3.23, 12.582], [4.229, 10.056, 11.58], [8.874, 3.632, 6.537], [10.361, 4.846, 8.713], [3.622, 3.579, 15.486], [3.841, 4.795, 6.016], [1.033, 4.197, 7.799], [7.846, 0.888, 7.127], [7.826, 0.911, 10.25], [4.903, 9.884, 10.129], [4.77, 3.497, 5.617], [6.582, 5.704, 11.736], [9.418, 0.45, 10.46], [4.477, 8.231, 13.741], [8.081, 8.376, 7.112], [1.217, 0.791, 8.449], [10.139, 2.82, 15.241], [1.856, 8.238, 7.63], [3.584, 9.088, 12.681], [0.342, 0.025, 9.689], [8.982, 2.022, 6.831], [10.392, 9.069, 9.081], [5.078, 5.389, 11.225], [5.348, 8.345, 10.094], [6.238, 6.424, 13.144], [2.26, 1.358, 7.346], [3.602, 4.779, 7.615], [3.718, 9.927, 8.839], [0.279, 2.661, 13.732], [2.317, 4.683, 5.424], [7.912, 2.419, 10.81], [3.141, 4.095, 14.055], [7.567, 8.204, 8.671], [1.594, 2.268, 6.197], [10.159, 4.002, 5.586], [4.715, 6.122, 5.694], [6.066, 3.047, 6.5], [2.295, 5.533, 11.524], [6.296, 0.272, 10.495], [0.318, 7.854, 8.105], [0.245, 6.421, 8.879], [1.317, 0.054, 11.006], [8.157, 9.908, 6.57], [1.597, 3.612, 13.822], [4.162, 3.597, 8.557], [7.759, 4.632, 11.92], [4.914, 6.692, 14.048], [7.372, 3.883, 5.976], [3.384, 2.216, 8.158], [7.768, 0.681, 8.712], [3.17, 9.232, 7.463], [5.41, 7.195, 6.704], [3.663, 3.759, 10.055], [7.172, 6.583, 10.527], [1.132, 10.29, 12.62], [5.585, 6.609, 8.219], [2.811, 0.039, 6.57], [2.541, 10.072, 13.413], [9.612, 7.793, 6.984], [8.996, 4.578, 7.86], [4.389, 8.449, 6.772], [5.712, 3.369, 8.072], [7.549, 4.854, 14.804], [4.024, 10.294, 25.774], [0.318, 5.381, 16.072], [5.496, 10.295, 24.389], [2.869, 6.775, 22.088], [2.731, 8.551, 26.146], [8.016, 6.793, 24.195], [9.551, 2.043, 17.947], [9.797, 0.12, 21.232], [2.895, -0.084, 21.936], [8.019, 3.294, 24.196], [1.523, 8.45, 22.555], [4.024, 3.294, 25.777], [6.608, 5.047, 24.68], [9.889, 10.003, 18.98], [5.305, 1.422, 19.922], [5.491, 6.795, 24.387], [-0.075, 1.544, 26.197], [10.424, 8.545, 26.199], [8.099, 10.212, 22.144], [6.783, 10.117, 20.62], [7.833, 3.395, 21.861], [9.204, 2.459, 20.58], [2.729, 5.797, 17.364], [2.77, 10.295, 24.188], [5.172, 8.543, 26.202], [5.493, 6.342, 15.542], [9.276, 3.294, 25.777], [6.605, 7.094, 20.557], [1.357, 5.049, 24.675], [1.699, 1.543, 22.564], [9.356, 4.92, 22.078], [1.259, 8.114, 15.749], [1.361, 1.546, 24.674], [0.24, 6.798, 24.384], [5.14, 0.242, 16.212], [6.611, 1.544, 24.682], [9.251, 8.412, 22.277], [1.758, 9.843, 20.512], [0.425, 5.06, 20.745], [8.188, 6.658, 21.983], [5.496, 3.295, 24.39], [7.245, 1.546, 22.535], [1.36, 8.547, 24.672], [0.245, 10.296, 24.383], [10.422, 5.046, 26.2], [5.169, 5.046, 26.203], [1.592, 5.109, 22.584], [5.594, 5.18, 20.542], [9.274, 6.795, 25.776], [8.022, 10.288, 24.196], [0.48, 8.764, 12.699], [2.26, 8.132, 18.507], [1.824, 3.713, 20.445], [0.273, 8.621, 20.904], [2.768, 3.297, 24.193], [9.279, 10.292, 25.776], [7.982, 5.047, 26.15], [7.985, 1.547, 26.151], [8.615, 5.933, 18.697], [2.728, 5.051, 26.146], [6.751, 8.56, 22.576], [4.13, 2.261, 18.628], [6.609, 8.545, 24.68], [2.764, 6.804, 24.19], [0.243, 3.297, 24.384], [2.732, 1.548, 26.145], [4.021, 6.796, 25.775], [5.172, 1.544, 26.202], [2.802, 3.231, 22.066], [8.439, 4.534, 17.115], [7.982, 8.544, 26.153], [3.555, 3.746, 17.487], [1.559, 3.27, 17.372], [5.772, 3.897, 16.771], [7.631, 1.302, 15.675], [9.812, 7.398, 17.618], [4.718, 7.762, 17.585], [6.782, 5.196, 16.262], [6.081, 3.158, 20.722], [7.67, 4.905, 20.119], [6.726, 0.387, 16.772], [1.194, 7.008, 12.222], [4.065, 5.02, 21.874], [9.206, 7.446, 14.918], [7.024, 6.459, 17.541], [4.133, 8.569, 22.37], [9.481, 6.915, 20.303], [10.439, 7.111, 16.01], [4.022, 1.69, 21.582], [9.989, 1.164, 19.488], [1.1, 1.47, 19.557], [0.929, 6.339, 13.731], [1.499, 6.765, 20.595], [6.697, 1.175, 18.398], [6.766, 5.122, 22.509], [3.493, 6.998, 18.416], [4.482, 5.091, 18.876], [4.123, 7.17, 20.269], [7.41, 9.342, 16.923], [3.605, 5.717, 13.953], [4.367, 10.061, 20.296], [10.27, 4.748, 18.799], [2.742, 7.986, 11.798], [5.495, 8.679, 21.043], [10.351, 6.692, 11.304], [10.304, 3.573, 16.974]]}, "run_times": ["melt and quench of 2 cells with the learned potential PET-MAD, 64 runs (178 atoms): 2,289 to 5,426 s each on 4 vCPUs (AMD EPYC, Intel Xeon).", "r²SCAN relaxation, 127 runs (178 atoms): 216 to 880 s each on 16 vCPUs (AMD EPYC, Intel Xeon).", "HSE06 single point, 4 runs (178 atoms): 954 to 1,669 s each on 16 vCPUs (AMD EPYC, Intel Xeon)."]}